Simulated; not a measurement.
{"formula": "RhPd2AgIn4", "space_group": "R-3m", "property": "plasma frequency and Fermi velocity", "method": {"name": "r²SCAN", "program": "The DFT code and BoltzTraP2 26.3.1", "known_error": "In our tests on 28 metals, its plasma frequencies missed the measured ones by 13% in the median and were mostly too high, most of all in the magnets Fe and FeSn, at 1.7 and 2.6 times the measured."}, "notes": ["BoltzTraP2 interpolated the bands from 396 irreducible k-points. The sums over the Fermi surface are at 300 K, without spin–orbit coupling. The plasma frequency is Drude's, unscreened. All electrons are taken to have one mean free path λ, which isn't calculated. Correlations that make electrons heavier are left out."], "structure": {"cell": {"a": 4.646, "c": 22.753}, "sites": [["Rh", "3a", 0, 0, 0], ["Pd", "6c", 0, 0, 0.2464], ["Ag", "3b", 0, 0, 0.5], ["In", "6c", 0, 0, 0.121], ["In", "6c", 0, 0, 0.3702]], "relaxed_in": "r²SCAN", "starting_structure": "a calculated one from the Alexandria database"}, "values": {"plasma_frequency_eV": 6.35, "rms_fermi_velocity_1e5_m_per_s": 8.17, "resistivity_times_mean_free_path_1e-16_ohm_m2": 10.4, "lowest_plasma_frequency_eV": 5.53, "highest_plasma_frequency_eV": 6.72, "resistivity_times_mean_free_path_along_best_axis_1e-16_ohm_m2": 9.69, "resistivity_times_mean_free_path_along_worst_axis_1e-16_ohm_m2": 12.3}, "ground_state": {"method": "r²SCAN", "program": "dft", "energy_above_hull_meV_per_atom": 84, "magnetic_order": "none"}, "notes_on_the_results": {"notes": ["The plasma frequency is 6.72 eV in the ab plane and 5.53 along c, with a root mean square of 6.35. On their own k-mesh, these sums have 0.41 states per eV and atom at the Fermi level.", "The resistivity times λ is 9.69 × 10⁻¹⁶ Ω m² in the ab plane and 12.3 along c, with a harmonic mean of 10.4."]}, "run_times": {"this_property": ["r²SCAN single point with band energies, 2 runs (8 atoms, 338 k-points): 19 s (bands at 58 k-points) and 25 s (bands at 144 k-points) on 4 vCPUs (AMD EPYC).", "r²SCAN single point with band energies, 3 runs (8 atoms, 338 k-points): from 11 s to 17 s (both of those: bands at 320 k-points) on 16 vCPUs (AMD EPYC), summing to 44 s.", "BoltzTraP2, band interpolation and Boltzmann transport, 3 runs (8 atoms, 5 bands): from 12 s (396 irreducible k-points) to 14 s (58 irreducible k-points) on 4 vCPUs (Intel Xeon), summing to 39 s.", "Together these used 17 vCPU-minutes."]}}